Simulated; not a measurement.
{"formula": "Ca2W3O8", "space_group": "Cm", "property": "relaxed structure and formation energy", "method": {"name": "r²SCAN+U (U = 3 eV on W)", "program": "dft", "known_error": "On oxides and halides with a U in our tests, it missed measured formation enthalpies by 0.03 eV per atom and volumes by 1% on average. Its competing phases and elements may have used any of our builds. Put on one zero, their energies agreed within 0.13 meV per atom in nine of ten, but about one magnetic run in fifty ended in another state."}, "notes": ["A learned potential took the relaxation's first steps, and DFT finished it. No distortion of lower symmetry was looked for, except any that an order of spins or orbitals brings, so the crystal may be unstable against one.", "The values with spin–orbit coupling rest on a further run, with no atom moved. All the others leave it out.", "The hull is built from a list of measured and predicted phases of these elements, in the same method. Most of those were relaxed by a learned potential and then loosely by DFT, which in a few left the potential's cell as it was.", "The energies of the metals with a U, and of O₂, F₂ and Cl₂, each have a shift that is fitted to measured formation enthalpies.", "A label such as Ca1 counts that element's sites, in the structure's order.", "The formation energy is relative to fcc Ca, W's fitted energy and O₂'s fitted energy.", "The formation energy isn't corrected for spin–orbit coupling.", "In our tests on oxides, the gap in r²SCAN with a U missed measured ones by 0.5 eV on average, and was about as often too wide as too narrow."], "caution": "Some of these results are doubtful; see the notes after them.", "structure": {"cell": {"a": 11.528, "b": 5.834, "c": 5.065, "beta": 105.64}, "sites": [["Ca", "2a", 0, 0, 0], ["Ca", "2a", 0.4416, 0, 0.3269], ["W", "2a", 0.714, 0, 0.0996], ["W", "4b", 0.2142, 0.2694, 0.6687], ["O", "2a", 0.1162, 0, 0.7185], ["O", "2a", 0.3082, 0, 0.5777], ["O", "2a", 0.5797, 0, 0.7378], ["O", "2a", 0.8195, 0, 0.5308], ["O", "4b", 0.117, 0.2771, 0.2647], ["O", "4b", 0.3333, 0.2698, 0.0352]], "relaxed_in": "r²SCAN+U (U = 3 eV on W)", "before_relaxation": {"source": "a calculated one from the Open Quantum Materials Database", "space_group": "Cm", "cell": {"a": 11.459, "b": 5.842, "c": 5.045, "beta": 105.75}, "sites": [["Ca", "2a", 0, 0, 0], ["Ca", "2a", 0.4457, 0, 0.3301], ["W", "2a", 0.7172, 0, 0.1062], ["W", "4b", 0.2169, 0.2689, 0.6714], ["O", "2a", 0.1181, 0, 0.7233], ["O", "2a", 0.3126, 0, 0.5808], ["O", "2a", 0.5824, 0, 0.7442], ["O", "2a", 0.8263, 0, 0.5387], ["O", "4b", 0.1174, 0.2756, 0.2669], ["O", "4b", 0.3375, 0.268, 0.0432]]}}, "values": {"formation_energy_eV_per_atom": -2.428, "energy_above_hull_meV_per_atom": 170, "band_gap_eV": 1.77, "gap_is_direct": false, "least_direct_gap_eV": 1.97, "density_g_per_cm3": 7.69, "volume_Å3_per_atom": 12.62, "magnetic_order": "none", "band_gap_with_spin_orbit_eV": 1.74, "least_direct_gap_with_spin_orbit_eV": 1.94, "dimensions_of_bonding": 3, "is_polar": true, "nearest_neighbours_Å": {"W–O": 1.99, "Ca–O": 2.2}, "neighbours": {"Ca1": "6 O (5 at 2.20 to 2.39 and 1 at 2.70 Å) [CaO₆ trigonal prism]", "Ca2": "6 O at 2.24 to 2.49 Å [CaO₆ trigonal prism]", "W1 and W2": "6 O at 1.99 to 2.19 Å and 2 W at 2.56 to 2.69 Å [WO₆ octahedron, angles 77 to 104°]", "O1 and O2": "2 W at 1.99 to 2.03 Å and 1 Ca at 2.20 to 2.24 Å", "O3": "3 W (1 at 2.06 and 2 at 2.15 Å) and 1 Ca at 2.25 Å", "O4": "3 W (2 at 2.06 and 1 at 2.19 Å) and 1 Ca at 2.70 Å", "O5 and O6": "2 W at 1.99 to 2.05 Å (80 to 102° apart) and 2 Ca at 2.29 to 2.49 Å"}, "shortest_distances_of_other_pairs_Å": {"Ca–W": 3.43, "Ca–Ca": 3.51}, "lowest_mixture_of_other_formulas": [{"formula": "CaWO4", "space_group": "I4_1/a", "share_of_atoms": 0.923, "formation_energy_eV_per_atom": -2.815, "structure_is_from": "the Materials Project"}, {"formula": "W", "share_of_atoms": 0.077}], "energy_above_that_mixture_meV_per_atom": 170}, "notes_on_the_results": {"notes": ["Through its 6 O, each Ca shares edges with 2 Ca and 3 W, and corners with 7 W. Through its 6 O, W1 shares edges with 2 Ca and 4 W, and corners with 6 Ca. Through its 6 O, W2 shares edges with 2 Ca and 4 W, and corners with 4 Ca.", "Another structure of this formula, one from the Materials Project in space group P6_3mc, lies 34 meV per atom above the crystal.", "The lowest calculated mixture of competing phases rests on the fitted energy of W, with which that metal's compounds are usually off by 0.1 eV for each of its atoms, and seldom by over 0.3. Alloys and other metal-rich compounds of W are left out in r²SCAN+U, and one of them might lower the mixture.", "No moments survive from a start with parallel spins.", "Occupations of the d shells' natural orbitals, out of 1 for each spin, with U = 3 eV on W: W1, 0.64, 0.54, 0.33, 0.29, 0.28 in both spins; W2, 0.62, 0.52, 0.34, 0.32, 0.25 in both spins.", "The band gap is indirect, from a point near k = (0.5, 0, 0.12) to a point near k = (0.05, 0.48, −0.27). The least direct gap lies at Γ. Here k is in the reciprocal axes of the conventional cell.", "A U works against bonds between atoms of Mo or W, and favours moments in their place. In our tests on real crystals that kept such bonds, the U raised the energies above the hull of four oxides of the type A₂Mo₃O₈ by 90 to 125 meV per atom, but those of two other oxides by under 40. There are such bonds in this crystal, whose energy above the hull may therefore be much too high, unless the competing phases have them too."]}, "run_times": {"relaxation_and_ground_state": ["The learned potential PET-MAD, first guess at the structure, which DFT may not use (13 atoms): 15 s on 4 vCPUs (AMD EPYC).", "r²SCAN+U single point, 3 runs (13 atoms): from 7 s (48 k-points) to 40 s (256 k-points) on 4 vCPUs (Intel Xeon), summing to 66 s.", "r²SCAN+U relaxation (13 atoms, 60 k-points, 9 steps): 18 s on 4 vCPUs (AMD EPYC 9R45).", "r²SCAN+U single point with band energies, 2 runs (13 atoms, 256 k-points): 16 s (bands at 118 k-points) and 25 s (bands at 55 k-points) on 16 vCPUs (AMD EPYC).", "r²SCAN+U+SOC single point with band energies (13 atoms, 48 k-points, bands at 12 k-points): 28 s on 16 vCPUs (AMD EPYC).", "Together these used 25 vCPU-minutes."]}}